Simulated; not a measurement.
{"formula": "Dy3Si2O6Cl5", "space_group": "C2/m", "property": "Bader charges", "method": {"name": "r²SCAN, with Bader's analysis of the density", "program": "our DFT code", "known_error": "In our tests on ten compounds of lanthanides with 4f in the core, our DFT code's charge on the lanthanide was 0.03 to 0.08 e higher than VASP's, and no other element's differed by more."}, "notes": ["Sites are numbered by element in the order of the structure's list, and are given only where an element's atoms differ by 0.05 e or more.", "A Bader charge is not an oxidation state: in a salt it's usually smaller, and in an alloy it also counts how the atoms share the space.", "Our own script averages the atoms' charges, and gives any maximum of the density on a bond between two like atoms of a non-metal or metalloid to those atoms.", "The remaining notes are on the crystal's structure and ground state.", "Dy is calculated as trivalent, with its 4f electrons held in the core, so their moment and levels are left out. Its PAW file is pslibrary's, regenerated with an added f projector that was set by agreement with VASP.", "The gap in r²SCAN is usually too narrow, but the 4f levels that are left out, above all Pr's and Tb's, can really lie inside a wide gap, and make the real one narrower still."], "values": {"mean_charges_e": {"Dy": 2.23, "Si": 3.34, "O": -1.61, "Cl": -0.74}, "charges_of_unlike_sites_e": {"O1": -1.7, "O2": -1.69, "O3": -1.57, "O4": -1.57}, "mean_basin_volumes_Å3": {"Dy": 14.5, "Si": 2.7, "O": 15.9, "Cl": 31.8}}, "structure": {"cell": {"a": 10.559, "b": 10.37, "c": 11.607, "beta": 103.25}, "sites": [["Dy", "4e", 0.25, 0.25, 0], ["Dy", "8j", 0.167, 0.2487, 0.6696], ["Si", "8j", 0.0364, 0.1455, 0.1446], ["O", "4g", 0, 0.1409, 0], ["O", "4i", 0.0483, 0, 0.1955], ["O", "8j", 0.0876, 0.2197, 0.8281], ["O", "8j", 0.1747, 0.2185, 0.1718], ["Cl", "4i", 0.2209, 0, 0.6651], ["Cl", "4i", 0.3126, 0, 0.0028], ["Cl", "4i", 0.3767, 0, 0.3578], ["Cl", "8j", 0.1054, 0.2207, 0.4201]], "relaxed_in": "r²SCAN", "starting_structure": "a calculated one from the Materials Project"}, "ground_state": {"method": "r²SCAN", "program": "our DFT code", "energy_above_hull_meV_per_atom": 0, "magnetic_order_without_4f_moments": "none"}, "notes_on_the_results": {"notes": ["The basins leave out 2% of the cell, where the density is under 0.001 electrons per bohr³."]}, "run_times": {"this_property": ["Our DFT code, r²SCAN single point with Bader charges (32 atoms, 72 k-points): 32 s on 16 vCPUs (AMD EPYC)."]}}